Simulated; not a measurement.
{"formula": "Rb3Ho3ThTe8", "space_group": "R-3m", "property": "effective masses", "method": {"name": "r²SCAN+rVV10 without spin–orbit coupling or phonons, as the bare bands' conductivity masses, averaged over each edge's carriers at 300 K", "program": "Our DFT code and BoltzTraP2 26.3.1", "known_error": "We have no test on the bands of thorium, whose masses depend strongly on the functional."}, "notes": ["A carrier's mass is the harmonic mean over directions.", "The distance to the next band is the least at one k-point, among the states within 0.1 eV of the edge.", "Real 4f levels, which are left out, can lie within the gap, and then take the place of a band edge.", "Spin–orbit coupling splits a degenerate valence top, and can make the holes' density-of-states mass lighter.", "In reality an actinide's 5f bands are much changed by spin–orbit coupling and by correlation, which are left out, so the figures for any edge that is made of them are only a rough guide.", "The remaining notes are on the crystal's structure and ground state.", "Ho is calculated as trivalent, with its 4f electrons held in the core, so their moment and levels are left out. Its PAW file is pslibrary's, regenerated with an added f projector that was set by agreement with VASP.", "The ground state leaves out spin–orbit coupling, which may narrow its gap.", "The gap in r²SCAN+rVV10 is typically 20 to 30% too narrow, by our tests."], "values": {"electron_mass_mₑ": 0.7, "electron_masses_by_direction_mₑ": {"in the ab plane": 0.64, "along c": 0.9}, "electron_density_of_states_mass_mₑ": 0.7, "effective_density_of_conduction_states_at_300_K_per_cm3": 1.5e+19, "conduction_bottom_at": "Γ", "distance_to_the_next_conduction_band_eV": 0.05, "hole_mass_mₑ": 0.65, "hole_masses_by_direction_mₑ": {"in the ab plane": 0.45, "along c": 6.8}, "hole_density_of_states_mass_mₑ": 1.5, "effective_density_of_valence_states_at_300_K_per_cm3": 4.6e+19, "valence_top_at": "Γ", "distance_to_the_next_valence_band_eV": 0.0}, "structure": {"cell": {"a": 8.874, "c": 25.606}, "sites": [["Rb", "9d", 0.5, 0, 0.5], ["Ho", "9e", 0.5, 0, 0], ["Th", "3a", 0, 0, 0], ["Te", "6c", 0, 0, 0.2668], ["Te", "18h", 0.1627, 0.8373, 0.5988]], "relaxed_in": "r²SCAN+rVV10", "starting_structure": "a calculated one from the Alexandria database"}, "ground_state": {"method": "r²SCAN+rVV10", "program": "our DFT code", "energy_above_hull_meV_per_atom": 7, "magnetic_order_without_4f_moments": "none"}, "notes_on_the_results": {"notes": ["Two bands meet at the valence top, to within 5 meV."]}, "run_times": {"this_property": ["Our DFT code, r²SCAN+rVV10 single point with band energies, 6 runs (15 atoms, 16 k-points): from 8 s (bands at 16 k-points) to 65 s (bands at 320 k-points) on 16 vCPUs, summing to 3.4 min.", "BoltzTraP2, band interpolation and Boltzmann transport (15 atoms, 5 bands, 335 irreducible k-points): 10 s on 4 vCPUs (AMD EPYC).", "Together these used 55 vCPU-minutes."]}}